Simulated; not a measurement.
{"formula": "Y5SiS4", "space_group": "I4/m", "property": "plasma frequency and Fermi velocity", "method": {"name": "r²SCAN", "program": "The DFT code and BoltzTraP2 26.3.1", "known_error": "In our tests on 28 metals, its plasma frequencies missed the measured ones by 13% in the median and were mostly too high, most of all in the magnets Fe and FeSn, at 1.7 and 2.6 times the measured."}, "notes": ["BoltzTraP2 interpolated the bands from 352 irreducible k-points. The sums over the Fermi surface are at 300 K, without spin–orbit coupling. The plasma frequency is Drude's, unscreened. All electrons are taken to have one mean free path λ, which isn't calculated. Correlations that make electrons heavier are left out."], "structure": {"cell": {"a": 8.865, "c": 5.599}, "sites": [["Y", "2a", 0, 0, 0], ["Y", "8h", 0.2032, 0.4014, 0], ["Si", "2b", 0, 0, 0.5], ["S", "8h", 0.0997, 0.6976, 0]], "relaxed_in": "r²SCAN", "starting_structure": "a calculated one from the Alexandria database"}, "values": {"plasma_frequency_eV": 4.85, "rms_fermi_velocity_1e5_m_per_s": 7.7, "resistivity_times_mean_free_path_1e-16_ohm_m2": 16.7, "lowest_plasma_frequency_eV": 4.62, "highest_plasma_frequency_eV": 5.28, "resistivity_times_mean_free_path_along_best_axis_1e-16_ohm_m2": 14.3, "resistivity_times_mean_free_path_along_worst_axis_1e-16_ohm_m2": 18.2}, "ground_state": {"method": "r²SCAN", "program": "dft", "energy_above_hull_meV_per_atom": 0, "magnetic_order": "none"}, "notes_on_the_results": {"notes": ["The plasma frequency is 4.62 eV in the ab plane and 5.28 along c, with a root mean square of 4.85. On their own k-mesh, these sums have 0.33 states per eV and atom at the Fermi level.", "The resistivity times λ is 18.2 × 10⁻¹⁶ Ω m² in the ab plane and 14.3 along c, with a harmonic mean of 16.7."]}, "run_times": {"this_property": ["r²SCAN single point with band energies (10 atoms, 256 k-points, bands at 50 k-points): 18 s on 4 vCPUs (AMD EPYC).", "r²SCAN single point with band energies, 4 runs (10 atoms, 256 k-points): from 10 s (bands at 168 k-points) to 17 s (bands at 352 k-points) on 16 vCPUs (AMD EPYC), summing to 58 s.", "BoltzTraP2, band interpolation and Boltzmann transport, 3 runs (10 atoms, 6 bands): from 6 s (50 irreducible k-points) to 10 s (352 irreducible k-points) on 4 vCPUs (AMD EPYC), summing to 23 s.", "Together these used 18 vCPU-minutes."]}}